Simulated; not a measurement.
{"formula": "SrAg2SiF8", "space_group": "P2/m", "property": "electric field gradients and quadrupole couplings", "method": {"name": "r²SCAN", "program": "dft", "known_error": "In our tests on 74 crystals, 83 quadrupole couplings of various elements lay typically 10% from the measured ones, and within 25% four times in five, though small ones can be far off."}, "notes": ["The gradients are for atoms at rest. Vzz is the tensor's principal value of largest size. A coupling is the size of eQVzz/h, for the isotope's tabulated quadrupole moment Q (Stone, IAEA, INDC(NDS)-0833, 2021). A site's number counts its element's sites in the structure's order.", "The remaining notes are on the crystal's structure and ground state.", "r²SCAN puts Cu's and Ag's filled d levels too high, so such a compound's gap is typically 1 to 2 eV too narrow, and can close."], "caution": "Some of these results are doubtful; see the notes after them.", "structure": {"cell": {"a": 4.364, "b": 7.034, "c": 5.58, "beta": 95.2}, "sites": [["Ag", "2i", 0, 0.2665, 0], ["Sr", "1g", 0.5, 0, 0.5], ["Si", "1h", 0.5, 0.5, 0.5], ["F", "2m", 0.0046, 0, 0.2576], ["F", "2n", 0.1741, 0.5, 0.3167], ["F", "4o", 0.3669, 0.3245, 0.6744]], "relaxed_in": "r²SCAN", "starting_structure": "a calculated one from the Alexandria database"}, "values": {"sites": {"Ag": {"Vzz_1e21_V_per_m2": 10.8, "asymmetry": 0.09}, "Sr": {"Vzz_1e21_V_per_m2": 7.89, "asymmetry": 0.97, "Vzz_axis": "at 67° to its shortest bond (to F)", "isotope": "87Sr", "quadrupole_coupling_size_MHz": 58.2, "highest_NQR_line_MHz": 8.92}, "Si": {"Vzz_1e21_V_per_m2": -1.34, "asymmetry": 0.64}, "F1": {"Vzz_1e21_V_per_m2": 1.96, "asymmetry": 0.53}, "F2": {"Vzz_1e21_V_per_m2": 12.8, "asymmetry": 0.19}, "F3": {"Vzz_1e21_V_per_m2": 11.7, "asymmetry": 0.26}}}, "ground_state": {"method": "r²SCAN", "program": "dft", "energy_above_hull_meV_per_atom": 80, "magnetic_order": "none"}, "notes_on_the_results": {"notes": ["Where the asymmetry is near 1, Vzz's sign and axis say little."]}, "run_times": {"this_property": ["r²SCAN single point with electric field gradients (12 atoms, 216 k-points): 18 s on 4 vCPUs (AMD EPYC)."]}}